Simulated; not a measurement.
{"formula": "GeSi2H", "space_group": "P-3m1", "property": "band gap", "method": {"name": "HSE06, without phonons or spin–orbit coupling, but for the values that name the coupling", "program": "dft", "known_error": "In our tests on 150 semiconductors to which it gave 1 to 4 eV, HSE06 missed the measured gap by 0.3 eV on average, and was up to about 1 eV too narrow in ionic ones."}, "notes": ["HSE06's band edges were sought on its k-mesh, at points where the ground state's bands lie at or near their edges, and where its own levels pointed to a narrower gap. So a place that symmetry doesn't fix is usually taken from those bands, and is only rough.", "In our tests on 16 gaps under 4 eV, HSE06 with the coupling was 0.2 eV narrower than measured on average, and it can be 1 eV narrower in an ionic crystal.", "Coordinates of k are in the reciprocal axes of the conventional cell."], "values": {"band_gap_eV": 1.2, "gap_type": "indirect", "valence_top_at": "A", "conduction_bottom_at": "near k = (0.43, 0, 0.3)", "least_direct_gap_eV": 1.33, "least_direct_gap_at": "Γ", "band_gap_with_spin_orbit_eV": 1.13}, "structure": {"cell": {"a": 3.886, "c": 11.332}, "sites": [["Ge", "2d", "1/3", "2/3", 0.0387], ["Si", "2d", "1/3", "2/3", 0.2509], ["Si", "2d", "1/3", "2/3", 0.6841], ["H", "2d", "1/3", "2/3", 0.5523]], "relaxed_in": "r²SCAN+rVV10", "starting_structure": "a calculated one, made by putting other elements into a structure from the Materials Project or the Crystallography Open Database and relaxing it with the learned potential PET-OMat"}, "ground_state": {"method": "r²SCAN+rVV10", "program": "dft", "energy_above_hull_meV_per_atom": 44, "band_gap_eV": 0.84, "magnetic_order": "none"}, "notes_on_the_results": {"notes": ["The gap with spin–orbit coupling is HSE06's, less the 0.07 eV that the coupling takes from the gap in r²SCAN on this structure."]}, "run_times": {"this_property": ["HSE06 single point with band energies (8 atoms, 144 k-points, bands at 3 k-points): 22 s on 16 vCPUs (Intel Xeon).", "r²SCAN single point, 2 runs (8 atoms): 5 s (72 k-points) and 8 s (400 k-points) on 4 vCPUs (Intel Xeon).", "r²SCAN single point with band energies, 3 runs (8 atoms, 192 k-points): from 7 s (bands at 36 k-points) to 16 s (bands at 54 k-points) on 4 vCPUs (Intel Xeon), summing to 34 s.", "r²SCAN+SOC single point with band energies (8 atoms, 144 k-points, with a search for the band edges over many further k-points): 8 s on 16 vCPUs (Intel Xeon).", "Together these used 11 vCPU-minutes.", "Of these, the runs added for a study of the band edges with spin–orbit coupling (methods run: r²SCAN, r²SCAN+SOC) used 5.3 vCPU-minutes.", "A calculation may also rest on runs that weren't added for it."]}}